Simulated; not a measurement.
{"formula": "AgPF6", "space_group": "R-3m", "property": "Bader charges", "method": {"name": "r²SCAN+rVV10, with Bader's analysis of the density", "program": "our DFT code", "known_error": "In our tests on over 100 crystals, our DFT code's and VASP's mean charges of an element differed by 0.01 e in the median, and by about 0.3 e at most, in perchlorates, where our DFT code's match a calculation with all the electrons."}, "notes": ["A Bader charge is not an oxidation state: in a salt it's usually smaller, and in an alloy it also counts how the atoms share the space.", "Our own script averages the atoms' charges, and gives any maximum of the density on a bond between two like atoms of a non-metal or metalloid to those atoms.", "The remaining notes are on the crystal's structure and ground state.", "r²SCAN+rVV10 puts Cu's and Ag's filled d levels too high, so such a compound's gap is typically 1 to 2 eV too narrow, and can close."], "caution": "The crystal's structure or ground state is in some doubt; see the notes after the results.", "values": {"mean_charges_e": {"Ag": 0.89, "P": 4.0, "F": -0.81}, "mean_basin_volumes_Å3": {"Ag": 17.9, "P": 2.1, "F": 11.9}}, "structure": {"cell": {"a": 6.956, "c": 6.546}, "sites": [["Ag", "3a", 0, 0, 0], ["P", "3b", 0, 0, 0.5], ["F", "18h", 0.1091, 0.8909, 0.6439]], "relaxed_in": "r²SCAN+rVV10", "starting_structure": "a calculated one from the Alexandria database"}, "ground_state": {"method": "r²SCAN+rVV10", "program": "our DFT code", "energy_above_hull_meV_per_atom": 0, "magnetic_order": "none"}, "notes_on_the_results": {"notes": ["The remaining notes are on the crystal's structure and ground state.", "The crystal's relaxation began in space group C2/m with 8 atoms in the primitive cell, and ended within 0.03 Å of the higher symmetry of space group R-3m.", "The crystal's strongest bonds, judged by their lengths, formed layers before its relaxation, and now form a three-dimensional network."]}, "run_times": {"this_property": ["Our DFT code, r²SCAN+rVV10 single point with Bader charges (8 atoms, 378 k-points): 20 s on 4 vCPUs (AMD EPYC)."]}}